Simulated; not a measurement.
{"formula": "Co2Ge3S3", "space_group": "R-3", "property": "point defect", "of": {"defect": "Ge vacancy", "site": ["Ge", "18f", 0.0109, 0.8376, 0.3396]}, "method": {"name": "r²SCAN supercell at one k-point, searched from several starting structures in PBEsol, corrected for its size, and set against HSE06's band edges", "program": "VASP 6.6.1, with our DFT code for the band edges and the permittivity, and pydefect 0.10.1 for the correction", "known_error": "This sort of defect wasn't checked systematically, but donors' levels deeper than 0.1 eV were 0.4 eV from measured ones on average, and anion vacancies' 0.6 eV; formation energies were 0.5 eV off for Schottky and Frenkel pairs, nearly all in halides, and a like calculation of neutral oxygen vacancies was 0.8 eV off."}, "caution": "Some of these results are doubtful; see the notes after them.", "values": {"host_band_gap_eV": 1.19, "stable_charges": [0, -1, -2, -3], "further_charges_may_be_stable": true, "transition_levels": [{"charges": "0/-1", "above_valence_band_eV": null, "below_conduction_band_eV": null}, {"charges": "-1/-2", "above_valence_band_eV": 0.12, "below_conduction_band_eV": 1.07}, {"charges": "-2/-3", "above_valence_band_eV": 1.09, "below_conduction_band_eV": 0.1}], "formation_energy_with_fermi_level_at_valence_band_top_eV": {"0": null, "-1": 2.25, "-2": 2.36, "-3": 3.46, "-4": 4.85}, "formation_energy_with_fermi_level_in_mid_gap_eV": 1.17, "growth_for_these_energies": {"favours_the_defect": "most", "chemical_potentials_from_elements_at_0_K_eV": {"Ge": -0.21}, "in_equilibrium_with": ["solid GeS₂ from the Materials Project", "solid Co₃S₄ from the Materials Project"]}, "opposite_growth": {"chemical_potentials_from_elements_at_0_K_eV": {"Ge": 0.0}, "in_equilibrium_with": ["elemental Ge"], "adds_to_formation_energy_eV": 0.21}, "unpaired_electrons": {"-1": 3, "-2": 2, "-3": 1}}, "structure": {"cell": {"a": 11.304, "c": 13.877}, "sites": [["Co", "6c", 0, 0, 0.2447], ["Co", "18f", 0.0004, 0.4981, 0.7563], ["Ge", "18f", 0.0109, 0.8376, 0.3396], ["Ge", "18f", 0.0602, 0.4557, 0.6057], ["S", "18f", 0.0189, 0.8381, 0.8345], ["S", "18f", 0.0538, 0.4529, 0.1002]], "relaxed_in": "r²SCAN", "starting_structure": "a calculated one from the Materials Project"}, "ground_state": {"method": "r²SCAN", "program": "our DFT code", "energy_above_hull_meV_per_atom": 0, "magnetic_order": "none"}, "notes_on_the_results": {"notes": ["Charges from +2 to −4 were calculated, in a supercell of 64 atoms whose images lie 11.3 Å apart. There, at one mean-value k-point, away from Γ, VASP relaxed 26 defect structures with PBEsol, and then, with r²SCAN, the best at each charge that the defect held. A relaxation stops, often at its first step in the second functional, once it is predicted to gain under 4 meV more in the first or 8 meV in the second, and that gain is counted. One that runs out of steps may have up to 50 meV left. The size correction (after Kumagai and Oba) uses a static permittivity of 22. Of two sites it is on the one that is lowest at a charge of 0, by 0.05 eV in PBEsol. Its other charges were started only there, and on another site its levels may differ.", "Aligned by the mean electrostatic potential, HSE06's valence-band top lies 0.14 eV below r²SCAN's, and its conduction-band bottom 0.33 eV above r²SCAN's, whose gap is 0.72 eV with the supercell's settings. Unless it is said below, a deep level stays put while those edges move, so its depth changes by that edge's shift.", "The level (0/−1) isn't given: a further hole may well be held like the one before it, but this method can't show how deeply. It isn't known whether the defect can turn positive.", "At a charge of −1, with three unpaired electrons and 69% of the atoms' spin on three Co, its 2 nearest Co (at first 2.31 Å away) move about 0.05 Å outwards, and its 2 nearest S (at first 2.38 to 2.56 Å away) move by up to 0.4 Å outwards and 0.2 Å inwards. At a charge of −2, with two unpaired electrons and 82% of the atoms' spin on two Co, its 2 nearest Co (at first 2.31 Å away) move about 0.05 Å outwards, and its 2 nearest S (at first 2.38 to 2.56 Å away) move by up to 0.2 Å outwards and 0.1 Å inwards. At a charge of −3, with one unpaired electron and 76% of the atoms' spin on one Co, its 2 nearest Co (at first 2.31 Å away) move about 0.1 Å outwards, and its 2 nearest S (at first 2.38 to 2.56 Å away) move by up to 0.2 Å outwards and 0.1 Å inwards.", "That near the conduction-band bottom, and at so high a charge, (−2/−3) may not lie in the gap at all, given the error of the correction for the cell's size.", "These further numbers aren't settled. By r²SCAN's own states, at +2, +1, 0, −1, −2, −3 and −4, (0/−1) lies 0.23 eV inside the valence band.", "These numbers aren't settled, and are only for information. With the Fermi level at the valence-band top, the formation energy came out at 2.24 eV or less at a charge of 0. A bound isn't a run's energy, but that of the next charge with a weakly bound carrier added.", "With the Fermi level at the valence-band top, the formation energy is 3.38 eV at a charge of +2 and 2.73 eV at +1. By these runs those charges are never stable, and in a larger cell the defect may not keep them.", "With the Fermi level less than 0.04 eV below the conduction-band bottom its energy is below zero, so it would form until it had pushed the Fermi level back.", "At a charge of −4, where it isn't stable, the last carriers may be the band's own, which only so small a cell holds near the defect. The size correction reaches 1.9 eV, so the energy at a charge of −4 is less sure. The level (−2/−3) lies inside r²SCAN's own conduction band, and would leave the gap if it moved with that edge to HSE06's. Each charge's spin was chosen at a k-point that splits degenerate levels, and in PBEsol unless another came close there, so a higher one may be the true one. HSE06 may make the gap of a non-magnetic compound of Co far too wide, as it does pyrite's by over 1 eV, so levels may lie nearer one edge or both than is given. The edges' error also passes into the formation energies of charged states, and of those with a shallow or localised carrier.", "The remaining notes are on the crystal's structure and ground state.", "At its size, the gap in r²SCAN is typically 20 to 40% too narrow, by our tests, and can be under half the real one."]}, "run_times": {"this_property": ["Our DFT code, r²SCAN single point (32 atoms, 3×3×3 k-mesh): 19 s on 4 vCPUs (Intel Xeon 6975P-C).", "Our DFT code, HSE06 single point with band energies (32 atoms, 32 k-points, bands at 1 k-point): 2.2 min on 32 vCPUs (AMD EPYC).", "Our DFT code, HSE06 single point (32 atoms, 32 k-points): 4.6 min on 16 vCPUs (AMD EPYC).", "Our DFT code, r²SCAN single point with band energies (32 atoms, 54 k-points, bands at 4 k-points): 10 s on 16 vCPUs (AMD EPYC).", "Our DFT code, r²SCAN DFPT Γ-point phonons, permittivity and Born charges with their ground state (32 atoms, 54 k-points, further k-points of its own for the field's response): 10 s on one H100 GPU.", "pydefect, finite-size charge corrections, 27 runs: 2 to 3 s each on 4 vCPUs (AMD EPYC), summing to 57 s.", "Its runs, timed or not, include those on the perfect crystal, and any on an element, but not those behind its hull of competing phases."]}}